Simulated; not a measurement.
{"formula": "VCrRuAl", "space_group": "F-43m", "property": "Bader charges", "method": {"name": "r²SCAN, with Bader's analysis of the density", "program": "our DFT code", "known_error": "In our tests on over 100 crystals, our DFT code's and VASP's mean charges of an element differed by 0.01 e in the median, and by about 0.3 e at most, in perchlorates, where our DFT code's match a calculation with all the electrons."}, "notes": ["A Bader charge is not an oxidation state: in a salt it's usually smaller, and in an alloy it also counts how the atoms share the space.", "Our own script averages the atoms' charges, and gives any maximum of the density on a bond between two like atoms of a non-metal or metalloid to those atoms.", "Electrons between the atoms, as in an electride, count as an atom's unless the density has a maximum there.", "The remaining notes are on the crystal's structure and ground state.", "r²SCAN puts the magnetic metals Cr, Fe and Co too low in energy beside many of their compounds, so one that has been made can seem unstable, most of all where that element is among its competing phases.", "r²SCAN can give a metal moments that are too large, or that the real one lacks, and can choose the wrong order."], "structure": {"cell": {"a": 5.993}, "sites": [["V", "4a", 0, 0, 0], ["Cr", "4c", 0.25, 0.25, 0.25], ["Ru", "4d", 0.75, 0.75, 0.75], ["Al", "4b", 0.5, 0.5, 0.5]], "relaxed_in": "r²SCAN", "starting_structure": "a calculated one from the Open Quantum Materials Database"}, "values": {"mean_charges_e": {"V": 0.9, "Cr": 0.07, "Ru": -2.49, "Al": 1.52}, "mean_basin_volumes_Å3": {"V": 10.3, "Cr": 13.0, "Ru": 23.4, "Al": 7.2}}, "ground_state": {"method": "r²SCAN", "program": "our DFT code", "energy_above_hull_meV_per_atom": 34, "magnetic_order": "ferrimagnetic"}, "run_times": {"this_property": ["Our DFT code, r²SCAN single point with Bader charges (4 atoms, 16×16×16 k-mesh, spin-polarised): 58 s on 4 vCPUs (AMD EPYC)."]}}